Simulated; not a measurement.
{"formula": "Ta6IrSn", "space_group": "Pm-3", "property": "relaxed structure and formation energy", "method": {"name": "r²SCAN", "program": "our DFT code", "known_error": "On alloys and other crystals with few anions or none in our tests, it missed measured formation enthalpies by 0.05 eV per atom and volumes by 1.5% on average. Its competing phases and elements may have used any of our builds. Put on one zero, their energies agreed within 0.13 meV per atom in nine of ten, but about one magnetic run in fifty ended in another state."}, "notes": ["A learned potential took the relaxation's first steps, and DFT finished it. No distortion of lower symmetry was looked for, except any that an order of spins or orbitals brings, so the crystal may be unstable against one.", "The values with spin–orbit coupling rest on a further run, with no atom moved. All the others leave it out. In our tests on six compounds, our DFT code and VASP differed by 0.01 eV per atom on average in the coupling's effect on the formation energy.", "The hull is built from a list of measured and predicted phases of these elements, in the same method. Most of those were relaxed by a learned potential and then loosely by DFT, which in a few left the potential's cell as it was.", "In our tests the cohesive energies of 22 transition metals missed by 0.4 eV per atom on average, and a compound carries its elements' errors in proportion.", "The states at the Fermi level are averaged over about 0.1 eV.", "The formation energy is relative to bcc Ta, fcc Ir and grey Sn.", "Our list of phases has no other structure of this formula, so none was compared.", "r²SCAN puts grey tin, the reference for Sn, about 0.1 eV per atom too far below white tin, the metal (against the real difference in Mehl et al., arXiv:2010.07168). So a metal's formation energy can be about 0.1 eV too high for each Sn atom, as our fit to measured intermetallics also finds, with a wide scatter. That changes its energy above the hull only where elemental Sn is a competing phase."], "structure": {"cell": {"a": 5.216}, "sites": [["Ta", "6f", 0.245, 0, 0.5], ["Ir", "1a", 0, 0, 0], ["Sn", "1b", 0.5, 0.5, 0.5]], "relaxed_in": "r²SCAN", "before_relaxation": {"source": "a calculated one from the Open Quantum Materials Database", "space_group": "Pm-3", "cell": {"a": 5.242}, "sites": [["Ta", "6f", 0.2451, 0, 0.5], ["Ir", "1a", 0, 0, 0], ["Sn", "1b", 0.5, 0.5, 0.5]]}}, "values": {"formation_energy_eV_per_atom": -0.251, "energy_above_hull_meV_per_atom": 62, "cohesive_energy_eV_per_atom": 7.52, "band_gap_eV": 0.0, "states_at_fermi_level_per_eV_per_atom": 0.88, "unenhanced_sommerfeld_coefficient_mJ_per_K2_per_mol_of_atoms": 2.07, "density_g_per_cm3": 16.34, "volume_Å3_per_atom": 17.74, "magnetic_order": "none", "formation_energy_with_spin_orbit_eV_per_atom": -0.274, "band_gap_with_spin_orbit_eV": 0.0, "states_at_fermi_level_with_spin_orbit_per_eV_per_atom": 0.94, "dimensions_of_bonding": 3, "is_polar": false, "nearest_neighbours_Å": {"Ta–Ta": 2.56, "Ta–Ir": 2.9, "Ta–Sn": 2.93}, "neighbours": {"Ta": "10 Ta (1 at 2.56, 1 at 2.66 and 8 at 3.19 Å), 2 Ir at 2.90 Å and 2 Sn at 2.93 Å", "Ir": "12 Ta at 2.90 Å [icosahedron]", "Sn": "12 Ta at 2.93 Å [icosahedron]"}, "lowest_mixture_of_other_formulas": [{"formula": "Ta3Ir", "space_group": "Pm-3n", "share_of_atoms": 0.5, "formation_energy_eV_per_atom": -0.542, "structure_is_by_analogy": true}, {"formula": "Ta13Sn3", "space_group": "Pmmm", "share_of_atoms": 0.462, "formation_energy_eV_per_atom": -0.091, "structure_is_from": "our own calculations"}, {"formula": "Sn", "share_of_atoms": 0.038}], "energy_above_that_mixture_meV_per_atom": 62}, "notes_on_the_results": {"notes": ["No lower state came from starting with parallel or opposed spins."]}, "run_times": {"relaxation_and_ground_state": ["The learned potential PET-MAD, first guess at the structure, which DFT may not use (8 atoms): 11 s on 4 vCPUs (AMD EPYC).", "Our DFT code, r²SCAN single point, 13 runs (8 atoms): from 7 s (256 k-points, light settings) to 25 s (250 k-points, spin-polarised, light settings) on 4 vCPUs (AMD EPYC), summing to 3.2 min.", "Our DFT code, r²SCAN single point, 4 runs (16 atoms, spin-polarised, light settings): from 10 s (5×5×5 k-mesh) to 17 s (128 k-points) on 16 vCPUs (AMD EPYC), summing to 50 s.", "Our DFT code, r²SCAN relaxation (8 atoms, 250 k-points, 5 steps): 13 s on 4 vCPUs (AMD EPYC).", "Our DFT code, r²SCAN single point with band energies (8 atoms, 432 k-points, bands at 100 k-points): 19 s on 4 vCPUs (AMD EPYC).", "Our DFT code, r²SCAN single point with density of states (8 atoms, 128 k-points, 1,024-point k-mesh for the density of states): 9 s on 4 vCPUs (AMD EPYC).", "Our DFT code, r²SCAN+SOC single point with density of states (8 atoms, 128 k-points, 1,024-point k-mesh for the density of states): 11 s on 16 vCPUs (AMD EPYC).", "Together these used 32 vCPU-minutes."]}}